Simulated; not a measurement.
{"formula": "Sc3Hf2Zr3", "space_group": "Immm", "property": "plasma frequency and Fermi velocity", "method": {"name": "r²SCAN", "program": "The DFT code and BoltzTraP2 26.3.1", "known_error": "In our tests on 28 metals, its plasma frequencies missed the measured ones by 13% in the median and were mostly too high, most of all in the magnets Fe and FeSn, at 1.7 and 2.6 times the measured."}, "notes": ["BoltzTraP2 interpolated the bands from 1163 irreducible k-points. The sums over the Fermi surface are at 300 K, without spin–orbit coupling. The plasma frequency is Drude's, unscreened. All electrons are taken to have one mean free path λ, which isn't calculated. Correlations that make electrons heavier are left out."], "values": {"plasma_frequency_eV": 3.41, "rms_fermi_velocity_1e5_m_per_s": 2.6, "resistivity_times_mean_free_path_1e-16_ohm_m2": 12.3, "lowest_plasma_frequency_eV": 2.96, "highest_plasma_frequency_eV": 4.03, "resistivity_times_mean_free_path_along_best_axis_1e-16_ohm_m2": 10.9, "resistivity_times_mean_free_path_along_worst_axis_1e-16_ohm_m2": 13.7}, "structure": {"cell": {"a": 4.513, "b": 4.551, "c": 18.173}, "sites": [["Sc", "2a", 0, 0, 0], ["Sc", "4j", 0.5, 0, 0.1266], ["Hf", "4i", 0, 0, 0.2495], ["Zr", "2c", 0.5, 0.5, 0], ["Zr", "4j", 0.5, 0, 0.3711]], "relaxed_in": "r²SCAN", "starting_structure": "a calculated one from the Alexandria database"}, "ground_state": {"method": "r²SCAN", "program": "dft", "energy_above_hull_meV_per_atom": 89, "magnetic_order": "none"}, "notes_on_the_results": {"notes": ["The plasma frequency is 4.03 eV along c, 3.16 along a and 2.96 along b, with a root mean square of 3.41. On their own k-mesh, these sums have 1.54 states per eV and atom at the Fermi level.", "The resistivity times λ is 10.9 × 10⁻¹⁶ Ω m² along c, 12.6 along a and 13.7 along b, with a harmonic mean of 12.3."]}, "run_times": {"this_property": ["r²SCAN single point with band energies (8 atoms, 243 k-points, bands at 76 k-points): 25 s on 4 vCPUs (AMD EPYC).", "r²SCAN single point with band energies, 6 runs (8 atoms, 243 k-points): from 10 s (bands at 192 k-points) to 26 s (bands at 1,163 k-points) on 16 vCPUs (AMD EPYC), summing to 95 s.", "BoltzTraP2, band interpolation and Boltzmann transport, 4 runs (8 atoms, 13 bands): from 4 s (76 irreducible k-points) to 9 s (1,163 irreducible k-points) on 4 vCPUs (AMD EPYC), summing to 22 s.", "Together these used 28 vCPU-minutes."]}}